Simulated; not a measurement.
{"formula": "BaPdSe2", "space_group": "Cmcm", "property": "effective masses", "method": {"name": "r²SCAN+rVV10 without spin–orbit coupling or phonons, as the bare bands' conductivity masses, averaged over each edge's carriers at 300 K", "program": "The DFT code and BoltzTraP2 26.3.1"}, "notes": ["A carrier's mass is the harmonic mean over directions.", "The distance to the next band is the least at one k-point, among the states within 0.1 eV of the edge.", "Values are capped at 50 mₑ. A heavier mass is only rough, and the interpolation's noise can make it far too light.", "Coordinates of k are in the reciprocal axes of the conventional cell."], "caution": "Some of these results are doubtful; see the notes after them.", "structure": {"cell": {"a": 7.083, "b": 11.057, "c": 5.739}, "sites": [["Ba", "4c", 0, 0.3513, 0.25], ["Pd", "4a", 0, 0, 0], ["Se", "8g", 0.2401, 0.1004, 0.25]], "relaxed_in": "r²SCAN+rVV10", "starting_structure": "a calculated one from the Alexandria database"}, "values": {"electron_mass_mₑ": 0.45, "electron_masses_by_direction_mₑ": {"along c": 0.28, "along a": 0.59, "along b": 0.74}, "electron_density_of_states_mass_mₑ": 0.47, "effective_density_of_conduction_states_at_300_K_per_cm3": 8.1e+18, "conduction_bottom_at": "Γ", "distance_to_the_next_conduction_band_eV": 1.47, "hole_mass_mₑ": 1.7, "hole_masses_by_direction_mₑ": {"along c": 0.65, "along a": 3.9, "along b": "over 50"}, "hole_density_of_states_mass_mₑ": 4.8, "effective_density_of_valence_states_at_300_K_per_cm3": 2.7e+20, "valence_top_at": "near k = (0, 0.48, 0)", "distance_to_the_next_valence_band_eV": 0.22}, "ground_state": {"method": "r²SCAN+rVV10", "program": "dft", "energy_above_hull_meV_per_atom": 32, "magnetic_order": "none"}, "notes_on_the_results": {"notes": ["The valence band comes within 0.02 eV of its top at Γ too.", "Holes, whose edge lies at a point near k = (0, 0.48, 0): 0.65 mₑ along c, 3.94 along a and 280 along b, with a harmonic mean of 1.66. Their band comes within 0.02 eV of that edge at Γ, where the gap counts as direct. Their density-of-states mass, with all bands and valleys, is 4.82 mₑ. At the edge's own wavevector, the next band lies 0.39 eV lower. Among the states within 0.1 eV of the edge, that vertical distance falls to about 0.22 eV.", "The gap of these bands, 0.23 eV, is well under HSE06's with spin–orbit coupling, 0.99, so a light band's mass is probably too light.", "The remaining notes are on the crystal's structure and ground state.", "In r²SCAN+rVV10, a gap as narrow as this crystal's is often half the real one, or less."], "on_the_method": {"known_error": "These bands' gap is far from HSE06's, which our tests don't cover, and a light band's mass can then be off by a factor of two or more."}}, "run_times": {"this_property": ["r²SCAN+rVV10 single point with band energies, 2 runs (8 atoms, 96 k-points): 14 s (bands at 1 k-point) and 17 s (bands at 48 k-points) on 4 vCPUs (AMD EPYC).", "r²SCAN+rVV10 single point with band energies, 5 runs (8 atoms, 96 k-points): from 8 s (bands at 105 k-points) to 20 s (bands at 320 k-points) on 16 vCPUs (AMD EPYC), summing to 63 s.", "BoltzTraP2, band interpolation and Boltzmann transport (8 atoms, 3 bands, 596 irreducible k-points): 16 s on 4 vCPUs (AMD EPYC).", "Together these used 20 vCPU-minutes."]}}